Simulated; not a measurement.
{"formula": "PbSe", "space_group": "Pm-3m", "property": "electron–phonon coupling and superconductivity", "method": {"name": "An attempt at harmonic phonons and their coupling to the electrons by linear response in r²SCAN, without spin–orbit coupling", "program": "dft", "known_error": "In our tests, several metals that have been made had an imaginary phonon in PBEsol, and of the 48 that didn't, three had one in r²SCAN."}, "notes": ["The second relaxation and the linear response have no dispersion forces."], "structure": {"cell": {"a": 3.739}, "sites": [["Pb", "1a", 0, 0, 0], ["Se", "1b", 0.5, 0.5, 0.5]], "relaxed_in": "r²SCAN+rVV10", "starting_structure": "a calculated one from the Materials Project"}, "values": {"electron_phonon_coupling_lambda": null, "superconducting_temperature_K": null}, "ground_state": {"method": "r²SCAN+rVV10", "program": "dft", "energy_above_hull_meV_per_atom": 238, "magnetic_order": "none"}, "notes_on_the_results": {"notes": ["No value is given. In r²SCAN it has an imaginary harmonic phonon, of 10.2i meV at q = (0.33, 0.33, 0) in the reciprocal axes of the cell that is given. The crystal may distort, or be held by its atoms' own motion, or the functional may be wrong. In that phonon, Se has 98% of the atoms' mean square displacement. Of the mean square motion between Se and its nearest neighbours (Pb), 33% is along the bonds and the rest across them. For the linear response, the crystal was first relaxed again in r²SCAN, where its volume is 2.1% larger. Spin–orbit coupling is left out, which may matter with Pb.", "The remaining notes are on the crystal's structure and ground state.", "The crystal lies 238 meV per atom above another structure of this formula, a measured one (COD 9011360) in space group Fm-3m.", "Spin–orbit coupling takes the ground state's density of states at the Fermi level from 0.31 to 0.41 per eV per atom."]}, "run_times": {"this_property": ["r²SCAN single point (2 atoms, 256 k-points): 4 s on 4 vCPUs (AMD EPYC).", "r²SCAN relaxation, 2 runs (2 atoms): 8 s (13×13×13 k-mesh, 4 steps) and 9 s (4,000 k-points, 2 steps) on 4 vCPUs (AMD EPYC).", "r²SCAN DFPT electron–phonon coupling with its ground state, Boltzmann resistivity and Eliashberg equations, stopped early after an imaginary phonon (2 atoms, 1,458 k-points, 54-point q-mesh): 47 s on 16 vCPUs (AMD EPYC).", "Together these used 14 vCPU-minutes."]}}